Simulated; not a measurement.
{"formula": "Bi2Zr2O7", "space_group": "Fd-3m", "property": "Bader charges", "method": {"name": "r²SCAN, with Bader's analysis of the density", "program": "our DFT code", "known_error": "In our tests on over 100 crystals, our DFT code's and VASP's mean charges of an element differed by 0.01 e in the median, and by about 0.3 e at most, in perchlorates, where our DFT code's match a calculation with all the electrons."}, "notes": ["Sites are numbered by element in the order of the structure's list, and are given only where an element's atoms differ by 0.05 e or more.", "A Bader charge is not an oxidation state: in a salt it's usually smaller, and in an alloy it also counts how the atoms share the space.", "Our own script averages the atoms' charges, and gives any maximum of the density on a bond between two like atoms of a non-metal or metalloid to those atoms.", "The values leave out spin–orbit coupling.", "The remaining notes are on the crystal's structure and ground state.", "With spin–orbit coupling a gap in r²SCAN is usually too narrow, so it needn't be nearer the real one than the gap without."], "caution": "The crystal's structure or ground state is in some doubt; see the notes after the results.", "values": {"mean_charges_e": {"Bi": 2.02, "Zr": 2.69, "O": -1.35}, "charges_of_unlike_sites_e": {"O1": -1.29, "O2": -1.36}, "mean_basin_volumes_Å3": {"Bi": 17.6, "Zr": 10.1, "O": 14.1}}, "structure": {"origin_choice": 2, "cell": {"a": 10.724}, "sites": [["Bi", "16c", 0, 0, 0], ["Zr", "16d", 0.5, 0.5, 0.5], ["O", "8a", 0.125, 0.125, 0.125], ["O", "48f", 0.4166, 0.125, 0.125]], "relaxed_in": "r²SCAN", "starting_structure": "a calculated one from the Materials Project"}, "ground_state": {"method": "r²SCAN", "program": "our DFT code", "energy_above_hull_meV_per_atom": 75, "magnetic_order": "none"}, "notes_on_the_results": {"notes": ["The remaining notes are on the crystal's structure and ground state.", "Another structure of this formula, one built by analogy with a form of Bi₂Hf₂O₇, in space group C2, lies 42 meV per atom below the crystal.", "Without spin–orbit coupling, a wide gap in r²SCAN of an oxide of Bi is typically within about 10% of the measured edge of absorption."]}, "run_times": {"this_property": ["Our DFT code, r²SCAN single point with Bader charges (22 atoms, 5×5×5 k-mesh): 20 s on 4 vCPUs (AMD EPYC)."]}}